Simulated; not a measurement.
{"reaction": "[In(H₂O)₆]³⁺ + C₆H₁₅NO₃ ⇌ [In(C₆H₁₅NO₃)(H₂O)₃]³⁺ + 3 H₂O", "what": "Binding of C₆H₁₅NO₃, to give In(III) with 1 × triethanolamine, at a net charge of +3", "ligand": {"name": "triethanolamine", "as_a_neutral_molecule": "C₆H₁₅NO₃", "SMILES_without_its_movable_protons,_and_with_its_donors_numbered": "[N:1](CC[O-:2])(CC[O-:3])CC[O-:4]"}, "about": "An equilibrium in water at 25 °C and infinite dilution, of the sort that decides what wet etches, cleans and polishes dissolve and keep in solution. A complex here has one central atom, and is given in its lowest form found, with whatever number of bound waters that has. Ions and ligands are crossed to fill series, so many of these species would really precipitate, polymerise or react further, or form too slowly to be seen, and none of that is considered.", "series": ["Binding of C₆H₁₅NO₃, to give M(III) with 1 × triethanolamine, at a net charge of +3", "Binding of L, with a charge of 0, to give In(III) with 1 × L, at a net charge of +3", "Binding of C₆H₁₅NO₃, to give In(III) with n × triethanolamine, at a net charge of +3"], "method": {"solvent": "There are two models of the water, both inside a continuum. The fuller one gives each solute 12 explicit outer waters, beyond any that are bound to its centre. The other has no outer waters. The continuum has no hydrogen bonds, and hydrates small or highly charged ions too weakly, so without outer waters a reaction that neutralises charge is often too favourable by many powers of ten.", "structures": "The learned potential OrbMol-v2, with a cheap continuum and corrections from DFT, searched the number of bound waters, the donors, the protons' places, the shape and the conformation. The lowest forms were then relaxed in B3LYP-D4 by PySCF, in C-PCM water with SMD's radii, with def2-SVP on H to F, def2-TZVP on heavier atoms (less the main groups' f functions), and diffuse functions on N, chalcogens and halogens. They were ranked by their free energy in ωB97M-V, the main method, less 8 kJ/mol for each bound water, which is our estimate of its gain from outer waters. The lowest was given outer waters, as were any close second and any likely form with one or two more bound waters, which may last only among outer ones. The lowest of those was then taken, by that method and the potential's vibrations, or by DFT's own where those were in doubt. It's used in every method. The model with no outer waters uses the form from which that cluster was begun, which needn't be its own lowest. Except under its clusters, a species is described below as it is with no outer waters.", "outer_waters": "The learned potential searched about 250 arrangements of the outer waters on that form, and B3LYP-D4 relaxed the whole of the likeliest cluster in which the solute keeps its protons and ligands. Its vibrations are from one-sided differences of DFT's forces, less the potential's estimate of their anharmonic error. A solute X has the chemical potential of X(H₂O)₁₂, less that of (H₂O)₁₂ at a twelfth of the liquid's concentration. One minimum so stands for the liquid's many arrangements. Bound waters may come off as it relaxes, which leaves more than 12 outer ones, and those further ones are subtracted at water's own chemical potential. The solute's conformation isn't searched again among the waters, so it may keep an inner hydrogen bond that they would really open. A free ligand, or an ion with only water's ligands, usually has the mean of two or three independent searches. Any CCSD(T) value with outer waters is ωB97M-V's, plus what CCSD(T) changes in the reaction without them, in which each proton is for this counted as H₃O⁺ less H₂O. There is none if a species has another form among the waters.", "free_energies": "All methods share the terms for nuclear motion: a rigid rotor with B3LYP-D4's unscaled harmonic vibrations, from differences of its forces, with Grimme's free-rotor entropy for modes under about 100 cm⁻¹. Small imaginary wavenumbers, which waters' nearly free turns often give, count as real. The terms include the spin's multiplicity and the symmetry number, which for a complex and its clusters is that of its donors on the nearest ideal polyhedron, halved if it's chiral and its ligand isn't. A linear complex has the whole molecule's, if that is larger. Other forms, conformers and orbital degeneracy aren't counted. Solutes are at 1 mol/L, and water is the pure liquid.", "energies": "Final energies are single points by PySCF, in the def2-TZVPD basis with density fitting, in SMD's continuum of water at 25 °C, with SMD18's radii for Br and I and at least 2 Å for each metal. Elements past Kr have def2's scalar-relativistic core potentials, and there is no other relativity, no spin–orbit coupling and no counterpoise correction. The second continuum is C-PCM, with 1.2 times the van der Waals radii (1.32 Å for H, and at least 2.4 Å for metals) and no surface tensions. The values in a vacuum are on the same structures. There most ions with two or more negative charges don't bind their last electrons, which only the basis holds in.", "water": "With outer waters, a water molecule's chemical potential is the step from (H₂O)₁₂ to (H₂O)₁₃, by the means of about 16 searches of each. Without them, it's that of one molecule in the continuum, at 55.34 mol/L.", "properties": "Charges, spins and Wiberg's bond orders are of ωB97M-V's orbitals in SMD, in intrinsic atomic orbitals that are built on the free atoms' Hartree–Fock orbitals. The frontier levels are that calculation's too, where the lowest empty one is often a diffuse state, and the dipole is about the centre of mass.", "tests": "Of 464 species that were searched again with twice the starts, 13 came out over 14 kJ/mol lower with outer waters, which is 2.5 powers of ten in a constant, and 13 as much higher. The largest fall was 25 kJ/mol. Of 925 searches of outer waters on ions that had several, 1 ended over 25 kJ/mol above their middle one, or the lower of two. Such a stray is left out, but wouldn't be noticed in a complex with a ligand, which nearly always has only one. In 189 reactions with no outer waters, ωB97M-V/def2-QZVPPD was 2.9 kJ/mol from the main method on average (4.2% of their free energies' mean size). In 189 reactions with no outer waters, ωB97M-V by Psi4 was 0.9 kJ/mol from the main method on average (1.3% of their free energies' mean size).", "runs": "The runs below include those on rival forms, whose warnings needn't apply to the forms that are used."}, "results": [{"model": "with 12 outer waters", "equation": "[In(H₂O)₆]³⁺ + C₆H₁₅NO₃ ⇌ [In(C₆H₁₅NO₃)(H₂O)₃]³⁺ + 3 H₂O", "known_error": "Against 553 binding constants that were measured, or follow from measured constants, ωB97M-V's values with 12 outer waters were 2.5 powers of ten off on average (50% of their mean size), with a mean error of +1.8. The other methods' average misses were: PBE0-D3(BJ) 3.3, r²SCAN-D4 2.9, CCSD(T) 2.5 (on 131). Between like-charged cases that differ only in the ion or the ligand, the 2741 changes were off by 67% of their measured mean size, and 92% of the 1754 of a power of ten or more had the right sign. Within one oxidation state, the 2708 changes were off by 67% of their measured mean size, and 92% of the 1736 of a power of ten or more had the right sign. The check of ωB97M-V, whose marks were 2 powers of ten, 50% and 85%, was missed. For the 80 with a ligand that we class, like this one, as binding by three or more donors, the mean error was +6.2, with a standard deviation of 4.0. For the 17 with this ion, the mean error was +0.4, with a standard deviation of 2.4. For the 4 with this ligand, the mean error was +5.7. Too few have this case's charges to give an error for those.", "scatter": "Independent searches of one solute's outer waters scatter by about 6 kJ/mol, which here is a standard deviation of about 1.4 in the value.", "log₁₀ K of binding": {"ωB97M-V": 7.4, "PBE0-D3(BJ)": 5.5, "r²SCAN-D4": 6.3}, "agreement": "The 3 methods agree in sign, and span 1.9, or 26% of ωB97M-V's value. They share the structures and the model of the water, whose errors aren't in that spread."}, {"model": "with no outer waters", "equation": "[In(H₂O)₆]³⁺ + C₆H₁₅NO₃ ⇌ [In(C₆H₁₅NO₃)(H₂O)₃]³⁺ + 3 H₂O", "known_error": "Against 553 binding constants that were measured, or follow from measured constants, ωB97M-V's values with no outer waters were 9.3 powers of ten off on average (185% of their mean size), with a mean error of +9.3. The other methods' average misses were: PBE0-D3(BJ) 10.0, r²SCAN-D4 10.1, LC-ωPBE-D3(BJ) 10.4, CCSD(T) 9.1 (on 188). Between like-charged cases that differ only in the ion or the ligand, the 2741 changes were off by 121% of their measured mean size, and 93% of the 1754 of a power of ten or more had the right sign. Within one oxidation state, the 2708 changes were off by 120% of their measured mean size, and 93% of the 1736 of a power of ten or more had the right sign. The check of ωB97M-V, whose marks were 2 powers of ten, 50% and 85%, was missed. For the 80 with a ligand that we class, like this one, as binding by three or more donors, the mean error was +16.8, with a standard deviation of 9.9. For the 17 with this ion, the mean error was +11.2, with a standard deviation of 5.1. For the 4 with this ligand, the mean error was +8.6. Too few have this case's charges to give an error for those.", "log₁₀ K of binding": {"ωB97M-V": 13.8, "PBE0-D3(BJ)": 13.3, "r²SCAN-D4": 12.8, "LC-ωPBE-D3(BJ)": 14.9}, "agreement": "The 4 methods agree in sign, and span 2.1, or 15% of ωB97M-V's value. They share the structures and the model of the water, whose errors aren't in that spread.", "in_another_continuum": {"ωB97M-V in C-PCM": 17.0}}], "free_energy's_parts_kJ_per_mol": {"ωB97M-V energy in a vacuum": -288.0, "ωB97M-V SMD solvation": 233.7, "B3LYP-D4 nuclear motion, with spin and symmetry": -24.3, "total with no outer waters": -78.7, "ωB97M-V change to the model with outer waters": 36.7, "total with 12 outer waters": -42.0}, "species": [{"species": "[In(H₂O)₆]³⁺", "spin": "singlet", "coordination_number": 6, "shape": "octahedral", "bonds_to_the_centre": [{"donor": "H₂O", "B3LYP-D4_lengths_Å": [2.191, 2.192, 2.193, 2.193, 2.197, 2.199], "ωB97M-V_bond_orders": [0.33, 0.33, 0.33, 0.33, 0.33, 0.33]}], "ωB97M-V_charges_e": {"In": 1.79, "H₂O, on average": 0.2}, "most_positive_proton": {"on": "O", "ωB97M-V_charge_e": 0.451, "B3LYP-D4_bond_length_Å": 0.974}, "ωB97M-V_levels_eV": {"highest filled": -13.05, "lowest empty": -0.287}, "ωB97M-V_dipole_D": 6.04, "ωB97M-V_SMD_solvation_energy_kJ_per_mol": -1974.4, "B3LYP-D4_zero_point_energy_kJ_per_mol": 389.9, "symmetry_number": 24, "searched": {"relaxations by the learned potential": 264, "constitutions ranked by DFT": 9, "forms that DFT began to relax": 6}, "other_forms": [{"form": "[In(H₂O)₇]³⁺", "spin": "singlet", "shape": "capped trigonal prismatic", "donors": {"H₂O": 7}, "free_energy_above_it_with_no_outer_waters_kJ_per_mol": {"ωB97M-V": 15.3, "PBE0-D3(BJ)": 21.7, "r²SCAN-D4": 11.4, "LC-ωPBE-D3(BJ)": 23.9}}, {"form": "[In(H₂O)₈]³⁺", "spin": "singlet", "shape": "square antiprismatic", "donors": {"H₂O": 8}, "free_energy_above_it_with_no_outer_waters_kJ_per_mol": {"ωB97M-V": 23.5, "PBE0-D3(BJ)": 35.5, "r²SCAN-D4": 18.6, "LC-ωPBE-D3(BJ)": 40.1}}], "forms_compared_with_outer_waters": {"about": "Each is from its own search, and as DFT left it. Their free energies are by ωB97M-V and the learned potential's vibrations, and are unsure by about 10 kJ/mol. ", "forms": [{"form": "[In(H₂O)₆]³⁺", "spin": "singlet", "shape": "octahedral", "donors": {"H₂O": 6}, "free_energy_kJ_per_mol": 0}, {"form": "[In(H₂O)₈]³⁺", "spin": "singlet", "shape": "dodecahedral", "donors": {"H₂O": 8}}]}, "its_clusters_with_outer_waters": [{"hydrogen_bonds_given_to_the_outer_waters": 12, "hydrogen_bonds_taken_from_them": 3, "ωB97M-V_charge_on_them_e": 0.91, "B3LYP-D4_bonds_to_the_centre_Å": {"H₂O": [2.196, 2.199, 2.2, 2.203, 2.204, 2.215]}, "ωB97M-V_chemical_potential_less_that_with_no_outer_waters_kJ_per_mol": -68.6}, {"hydrogen_bonds_given_to_the_outer_waters": 12, "hydrogen_bonds_taken_from_them": 2, "ωB97M-V_charge_on_them_e": 0.98, "B3LYP-D4_bonds_to_the_centre_Å": {"H₂O": [2.168, 2.185, 2.198, 2.198, 2.219, 2.233]}, "ωB97M-V_chemical_potential_less_that_with_no_outer_waters_kJ_per_mol": -74.7}]}, {"species": "C₆H₁₅NO₃", "spin": "singlet", "the_ligands'_movable_protons_are_on": {"alcohol O": 3}, "most_positive_proton": {"on": "O", "ωB97M-V_charge_e": 0.411, "B3LYP-D4_bond_length_Å": 0.968}, "ωB97M-V_most_negative_donor's_charge_e": -0.67, "ωB97M-V_levels_eV": {"highest filled": -8.46, "lowest empty": 1.077}, "ωB97M-V_dipole_D": 6.07, "ωB97M-V_SMD_solvation_energy_kJ_per_mol": -57.6, "B3LYP-D4_zero_point_energy_kJ_per_mol": 579.6, "symmetry_number": 1, "searched": {"relaxations by the learned potential": 220, "constitutions ranked by DFT": 2, "forms that DFT began to relax": 4}, "its_clusters_with_outer_waters": [{"hydrogen_bonds_given_to_the_outer_waters": 1, "hydrogen_bonds_taken_from_them": 5, "ωB97M-V_charge_on_them_e": -0.24, "ωB97M-V_chemical_potential_less_that_with_no_outer_waters_kJ_per_mol": 10.8}, {"hydrogen_bonds_given_to_the_outer_waters": 1, "hydrogen_bonds_taken_from_them": 5, "ωB97M-V_charge_on_them_e": -0.21, "ωB97M-V_chemical_potential_less_that_with_no_outer_waters_kJ_per_mol": 9.1}, {"hydrogen_bonds_given_to_the_outer_waters": 1, "hydrogen_bonds_taken_from_them": 5, "ωB97M-V_charge_on_them_e": -0.22, "ωB97M-V_chemical_potential_less_that_with_no_outer_waters_kJ_per_mol": 4.8}]}, {"species": "[In(C₆H₁₅NO₃)(H₂O)₃]³⁺", "spin": "singlet", "coordination_number": 7, "shape": "capped octahedral", "opposite_each_other": ["H₂O and alcohol OH of C₆H₁₅NO₃", "H₂O and alcohol OH of C₆H₁₅NO₃", "H₂O and alcohol OH of C₆H₁₅NO₃"], "bonds_to_the_centre": [{"donor": "alcohol OH of C₆H₁₅NO₃", "B3LYP-D4_lengths_Å": [2.271, 2.274, 2.275], "ωB97M-V_bond_orders": [0.29, 0.28, 0.28]}, {"donor": "amine N of C₆H₁₅NO₃", "B3LYP-D4_lengths_Å": [2.354], "ωB97M-V_bond_orders": [0.35]}, {"donor": "H₂O", "B3LYP-D4_lengths_Å": [2.253, 2.255, 2.259], "ωB97M-V_bond_orders": [0.29, 0.29, 0.29]}], "ωB97M-V_charges_e": {"In": 1.56, "C₆H₁₅NO₃": 0.89, "H₂O, on average": 0.18}, "the_ligands'_movable_protons_are_on": {"alcohol O, bound to the centre": 3}, "most_positive_proton": {"on": "O", "ωB97M-V_charge_e": 0.441, "B3LYP-D4_bond_length_Å": 0.973}, "ωB97M-V_levels_eV": {"highest filled": -10.808, "lowest empty": -0.035}, "ωB97M-V_dipole_D": 6.05, "ωB97M-V_SMD_solvation_energy_kJ_per_mol": -1706.0, "B3LYP-D4_zero_point_energy_kJ_per_mol": 790.2, "symmetry_number": 3, "searched": {"relaxations by the learned potential": 264, "constitutions ranked by DFT": 27, "forms that DFT began to relax": 9}, "other_forms": [{"form": "[In(C₆H₁₅NO₃)(H₂O)₅]³⁺", "spin": "singlet", "shape": "octahedral", "donors": {"alcohol O of C₆H₁₅NO₃": 1, "H₂O": 5}, "the_ligands'_movable_protons_are_on": {"amine N": 1, "alcohol O": 2}, "free_energy_above_it_with_no_outer_waters_kJ_per_mol": {"ωB97M-V": 23.5, "PBE0-D3(BJ)": 15.3, "r²SCAN-D4": 12.3, "LC-ωPBE-D3(BJ)": 25.0}}], "B3LYP-D4_harmonic_wavenumbers_cm⁻¹": "24 44 53 80 107 123 130 136 148 153 162 166 177 194 197 247 254 258 288 297 325 327 328 358 394 400 404 470 473 481 490 501 506 580 606 609 654 662 672 759 880 883 910 924 926 1028 1030 1047 1071 1077 1077 1079 1154 1156 1221 1223 1242 1250 1271 1273 1313 1315 1328 1390 1392 1395 1437 1439 1440 1453 1458 1460 1477 1479 1484 1578 1582 1582 3070 3071 3072 3077 3078 3079 3137 3137 3138 3147 3151 3153 3727 3728 3730 3748 3751 3753 3803 3803 3804", "B3LYP-D4_atoms_Å": "In 0.000 0.000 0.000; N 1.352 1.240 1.475; C 2.551 1.707 0.724; C 2.198 2.197 -0.665; O 1.466 1.136 -1.311; C 0.560 2.399 1.975; C -0.872 2.019 2.284; O -1.408 1.414 1.091; C 1.751 0.355 2.605; C 2.112 -1.039 2.138; O 0.994 -1.522 1.368; H 3.248 0.864 0.636; H 3.053 2.509 1.287; H 3.120 2.398 -1.229; H 1.579 3.106 -0.649; H 0.560 3.174 1.199; H 1.041 2.816 2.874; H -1.449 2.924 2.523; H -0.952 1.309 3.119; H 2.601 0.802 3.144; H 0.904 0.288 3.299; H 2.261 -1.691 3.011; H 3.017 -1.058 1.515; O -1.452 0.612 -1.619; O -1.653 -1.474 0.422; O 0.559 -1.590 -1.495; H 1.092 1.434 -2.158; H -2.291 1.042 1.252; H 1.205 -2.366 0.935; H -1.172 0.369 -2.519; H -1.639 1.566 -1.647; H -2.542 -1.159 0.184; H -1.708 -1.754 1.352; H 0.962 -1.267 -2.320; H -0.178 -2.165 -1.762", "forms_compared_with_outer_waters": {"about": "Each is from its own search, and as DFT left it. Their free energies are by ωB97M-V and the learned potential's vibrations, and are unsure by about 10 kJ/mol. ", "forms": [{"form": "[In(C₆H₁₅NO₃)(H₂O)₃]³⁺", "spin": "singlet", "shape": "capped trigonal prismatic", "donors": {"amine N of C₆H₁₅NO₃": 1, "alcohol OH of C₆H₁₅NO₃": 3, "H₂O": 3}, "the_ligands'_movable_protons_are_on": {"alcohol O, bound to the centre": 3}, "free_energy_kJ_per_mol": 0}, {"form": "[In(C₆H₁₅NO₃)(H₂O)₅]³⁺", "spin": "singlet", "shape": "octahedral", "donors": {"alcohol O of C₆H₁₅NO₃": 1, "H₂O": 5}, "the_ligands'_movable_protons_are_on": {"amine N": 1, "alcohol O": 2}, "free_energy_kJ_per_mol": 0}]}, "its_clusters_with_outer_waters": [{"hydrogen_bonds_given_to_the_outer_waters": 9, "hydrogen_bonds_taken_from_them": 1, "ωB97M-V_charge_on_them_e": 0.73, "B3LYP-D4_bonds_to_the_centre_Å": {"alcohol OH of C₆H₁₅NO₃": [2.23, 2.258, 2.266], "amine N of C₆H₁₅NO₃": [2.416], "H₂O": [2.201, 2.236, 2.266]}, "ωB97M-V_chemical_potential_less_that_with_no_outer_waters_kJ_per_mol": -53.8}], "the_first_cluster's_B3LYP-D4_atoms_Å": "In 0.000 0.000 0.000; N 1.343 0.746 1.865; C 2.535 1.428 1.298; C 2.169 2.290 0.106; O 1.470 1.459 -0.825; C 0.535 1.685 2.688; C -0.934 1.315 2.678; O -1.341 1.278 1.306; C 1.737 -0.443 2.662; C 2.135 -1.609 1.776; O 1.072 -1.798 0.847; H 3.247 0.660 0.971; H 3.025 2.039 2.074; H 3.087 2.675 -0.361; H 1.534 3.144 0.391; H 0.642 2.693 2.268; H 0.920 1.707 3.720; H -1.511 2.081 3.216; H -1.117 0.335 3.149; H 2.564 -0.181 3.343; H 0.873 -0.740 3.271; H 2.255 -2.511 2.395; H 3.078 -1.425 1.239; O -1.382 0.919 -1.498; O -1.595 -1.452 0.440; O 0.659 -1.066 -1.887; H 1.221 1.960 -1.666; H -2.309 1.026 1.204; H 1.139 -2.639 0.311; H -1.773 0.318 -2.168; H -2.079 1.585 -1.260; H -2.418 -1.433 -0.116; H -1.386 -2.396 0.643; H 0.592 -0.517 -2.711; H 0.096 -1.856 -2.074; O 1.181 -4.008 -0.643; H 0.468 -3.871 -1.298; H 1.992 -3.698 -1.109; O -3.903 0.793 0.836; H -3.993 -0.024 0.308; H -3.914 1.514 0.165; O -1.248 -4.100 1.011; H -0.347 -4.382 0.771; H -1.376 -4.371 1.933; O 3.135 -2.426 -1.801; H 2.362 -1.828 -1.901; H 3.461 -2.572 -2.702; O -4.746 2.887 -3.411; H -5.315 2.116 -3.564; H -4.165 2.919 -4.188; O -2.270 -0.878 -3.424; H -1.861 -1.760 -3.261; H -2.922 -0.998 -4.132; O -0.939 -3.195 -2.571; H -1.702 -3.618 -2.098; H -0.723 -3.778 -3.315; O -3.014 -4.149 -1.092; H -2.495 -4.298 -0.268; H -3.450 -4.991 -1.296; O -3.367 2.695 -1.070; H -3.870 2.795 -1.917; H -3.146 3.592 -0.777; O 0.919 2.660 -3.072; H 0.574 1.890 -3.585; H 0.176 3.280 -3.007; O -3.843 -1.494 -1.026; H -3.789 -2.475 -1.075; H -3.489 -1.190 -1.885; O 0.163 0.284 -4.200; H -0.761 -0.050 -4.170; H 0.544 -0.044 -5.029"}], "run_times": ["a search by a learned potential (OrbMol-v2, with a cheap continuum), with single points by B3LYP-D4 in C-PCM water in PySCF, 2 runs (3 to 25 atoms): 18 to 179 s each on 8 vCPUs (AMD EPYC).", "relaxation of the likeliest forms by B3LYP-D4 in C-PCM water, in PySCF, 3 runs (19 to 25 atoms): 99 to 591 s each on 8 vCPUs (AMD EPYC, Intel Xeon).", "a search by a learned potential (OrbMol-v2, with a cheap continuum), with single points and forces by B3LYP-D4 in C-PCM water in PySCF (25 atoms): 411 s on 8 vCPUs (AMD EPYC).", "relaxation of the likeliest forms by B3LYP-D4 in C-PCM water, in PySCF (3 atoms): 17 s on 4 vCPUs (AMD EPYC).", "vibrations by B3LYP-D4 in C-PCM water, in PySCF (3 atoms): 5 s on 4 vCPUs (AMD EPYC).", "def2-TZVPD single points in PySCF, in four functionals in SMD water, and in ωB97M-V also in C-PCM and a vacuum, 8 runs (3 to 25 atoms): 11 to 712 s each on 4 vCPUs (AMD EPYC, Intel Xeon).", "vibrations by B3LYP-D4 in C-PCM water, in PySCF, 4 runs (19 to 25 atoms): 238 to 566 s each on 16 vCPUs (AMD EPYC, Intel Xeon).", "a search of outer waters by a learned potential (OrbMol-v2, with a cheap continuum), 10 runs (55 to 80 atoms): 721 to 2,397 s each on 32 vCPUs (AMD EPYC, Intel Xeon).", "relaxation with outer waters by B3LYP-D4 in C-PCM water, in PySCF, 7 runs (55 to 61 atoms): 635 to 1,228 s each on 16 vCPUs (AMD EPYC, Intel Xeon).", "def2-TZVPD single points in PySCF, in three functionals in SMD water, 2 runs (55 atoms): 1,072 to 1,727 s each on 16 vCPUs (AMD EPYC).", "def2-TZVPD single points in PySCF, in three functionals in SMD water, 6 runs (61 to 71 atoms): 753 to 1,870 s each on 32 vCPUs (AMD EPYC, Intel Xeon).", "vibrations with outer waters by B3LYP-D4 in C-PCM water, in PySCF, 17 runs (55 to 71 atoms): 1,533 to 3,862 s each on 32 vCPUs (AMD EPYC, Intel Xeon).", "a search by a learned potential (OrbMol-v2, with a cheap continuum), with single points by B3LYP-D4 in C-PCM water in PySCF (25 atoms): 174 s on 16 vCPUs (AMD EPYC).", "a search by a learned potential (OrbMol-v2, with a cheap continuum), with single points and forces by B3LYP-D4 in C-PCM water in PySCF (44 atoms): 1,293 s on 16 vCPUs (AMD EPYC).", "relaxation of the likeliest forms by B3LYP-D4 in C-PCM water, in PySCF (41 atoms): 1,396 s on 16 vCPUs (Intel Xeon).", "def2-TZVPD single points in PySCF, in four functionals in SMD water, and in ωB97M-V also in C-PCM and a vacuum, 4 runs (35 to 41 atoms): 1,036 to 2,190 s each on 8 vCPUs (AMD EPYC).", "vibrations by B3LYP-D4 in C-PCM water, in PySCF, 2 runs (35 to 41 atoms): 1,249 to 2,007 s each on 32 vCPUs (AMD EPYC).", "a search for forms with more bound waters by a learned potential (OrbMol-v2, with a cheap continuum), with single points by B3LYP-D4 in C-PCM water in PySCF (44 atoms): 153 s on 16 vCPUs (AMD EPYC).", "relaxation with outer waters by B3LYP-D4 in C-PCM water, in PySCF, 3 runs (71 to 80 atoms): 1,260 to 2,453 s each on 32 vCPUs (AMD EPYC).", "def2-TZVPD single points in PySCF, in three functionals in SMD water, 2 runs (77 to 80 atoms): 1,162 to 1,656 s each on 60 vCPUs (AMD EPYC, Intel Xeon)."]}